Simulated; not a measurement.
{"formula": "NbPdCu", "space_group": "P-6m2", "property": "orbital make-up of the electronic states", "method": {"name": "r²SCAN, with Löwdin's projections of the states", "program": "our DFT code", "known_error": "In our tests on 61 crystals, our DFT code and VASP agreed within 0.05 eV on a centre and 1 point on a share nine times in ten, but another choice of orbitals often changes a share by 10 to 60% of itself, and typically moves a centre by 0.1 eV, or by 0.3 for an early metal's d and 0.7 for a metal's p."}, "notes": ["Our DFT code projects the states on free atoms' orbitals, made orthogonal by Löwdin's method, and our own script averages over energy, so counts and shares are approximate.", "A shell's centre is the mean energy of the middle 80% of its filled states, over all its element's atoms, and its marks are the means around their 10% and 90% points. Its count includes its share of the bonds, so a formally empty shell has one too.", "Energies are from the Fermi level, and states are counted down to −12 eV, or −17 for Nb 4d. A shell may have gaps between its marks, so its centre is a mean and needn't be a level. Weight in a distant band can pull a mark far out, and the centre too.", "Densities of states are of both spins, and are converged to about 5%, except beside narrow peaks and in dips. Those at the Fermi level are averaged over about 0.1 eV, so beside a steep edge they take in its tail.", "The rest of the states lies in shells that aren't named, such as most elements' outer s, or in no orbital, as between the atoms. Most metals' empty p shells aren't projected on, so their neighbours' counts and shares take in part of that weight."], "values": {"filled_shells": {"Nb 4d": {"electrons_per_atom": 4.3, "centre_eV": -2.2, "lower_mark_eV": -5.0, "upper_mark_eV": -0.3}, "Pd 4d": {"electrons_per_atom": 9.2, "centre_eV": -3.5, "lower_mark_eV": -5.0, "upper_mark_eV": -1.5}, "Cu 3d": {"electrons_per_atom": 9.7, "centre_eV": -2.91, "lower_mark_eV": -4.4, "upper_mark_eV": -1.7}}, "states_at_the_fermi_level_per_eV_per_atom": 0.78, "mean_states_per_eV_per_atom_in_ranges_from_the_fermi_level": {"−1.5 to 0 eV": 0.91, "−0.3 to 0 eV": 0.93, "0 to 0.3 eV": 0.57, "0 to 1.5 eV": 0.44}, "shares_at_the_fermi_level_percent": {"Nb 4d": 61, "Pd 4d": 16, "Cu 3d": 5, "the rest": 18}, "states_at_the_fermi_level_per_eV_per_atom_of_its_element": {"Nb 4d": 1.42, "Pd 4d": 0.38, "Cu 3d": 0.12}}, "structure": {"cell": {"a": 4.348, "c": 2.692}, "sites": [["Nb", "1a", 0, 0, 0], ["Pd", "1d", "1/3", "2/3", 0.5], ["Cu", "1f", "2/3", "1/3", 0.5]], "relaxed_in": "r²SCAN", "starting_structure": "a calculated one from the Alexandria database"}, "ground_state": {"method": "r²SCAN", "program": "our DFT code", "energy_above_hull_meV_per_atom": 52, "magnetic_order": "none"}, "notes_on_the_results": {"notes": ["Within 1.5 eV of the Fermi level the density of states, per eV and atom and averaged over about 0.1 eV, is highest (1.54) at the lower end of that range. Within 1.5 eV of the Fermi level it is lowest (0.33) at +0.60 eV."]}, "run_times": {"this_property": ["Our DFT code, r²SCAN single point with density of states (3 atoms, 1,300 k-points, 6,936-point k-mesh for the density of states): 23 s on 4 vCPUs (AMD EPYC)."]}}